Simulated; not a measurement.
{"film": "amorphous In₂O₃", "defect": "one H in an oxygen vacancy", "method": "Plane-wave PAW DFT in VASP 6.6.1, with the potentials In_d, Ga_d_GW, Zn, O and H, at 450 eV, in a periodic amorphous cell of about 72 metal atoms, made self-consistent at the one k-point (¼, ¼, ¼). Each run begins with a rough one in PBEsol, which in a charged cell gives a BRMIX warning, as it starts from neutral atoms. Every run is a single point at a structure that r²SCAN relaxed in our DFT code, in a cell that a learned potential had quenched. A defect's structure is a minimum from a search about one site. It needn't be the lowest there, nor its charge the stable one. The cell has one defect for about 100 O, and a uniform background cancels any charge. Its O are matched to the perfect film's by the least movement, which also names any vacant site, and a distance from the defect is from the nearest of that site and its H. r²SCAN and LAK are meta-GGAs, and HSE06 is a screened hybrid. A quadrupole coupling, as NMR sees it, is C_Q = eQV_zz/h, where V_zz is the largest principal value in size of the electric field gradient at the nucleus, with the atoms at rest and no spin. η is that tensor's asymmetry, from 0 to 1, and near 1 the sign of C_Q means little. Q is 2.85783 for ²H, −25.58 for ¹⁷O, 772 for ¹¹⁵In, 107 for ⁷¹Ga and 122 for ⁶⁷Zn, in mb (Pyykkö, Mol. Phys. 116, 1328, 2018), the last good to 8%. The cores are frozen, so their polarisation is left out. The atoms described are any H, any hydroxyl's O, the nearest metal to any H on metal and, where electrons are trapped, the nearby metal or pair of metals whose spheres gain most s electrons in r²SCAN. Beside an H, those must also match the metals that hold the electrons in our DFT code. If that leaves no O or no metal, the most changed one is added, which is that within 4 Å whose 1s level the defect moves most, up or down. In, Ga and Zn count as bonded to O within 2.65, 2.35 and 2.5 Å, and to H within 2.45, 2.2 and 2.25, and H to O within 1.3.", "film's_making": "The film is modelled by 7 cubic, periodic and stoichiometric cells of 180 atoms, with no surface and no hydrogen of their own. A learned potential cooled each from a melt, at 30 K/ps from 1,900 to 700 K, at no pressure. Most compositions were cooled more slowly, but those like this one then tend to crystallise. 5 more of this film's cells were dropped for beginning to crystallise. r²SCAN relaxed the cells to zero pressure, though a cube keeps a shear stress of about 1 GPa, and aged them: it put a vacancy (neutral, and +2) or a proton at each O, or a hydride beside each metal atom, relaxed, undid that and relaxed again, and kept any form that was over 0.04 eV lower with no O–O or metal–metal bond. A wider search can still find lower ones. A sputtered or ALD film isn't made so, and its structure may differ.", "known_errors": "Against PySCF's r²SCAN with all electrons in 11 small molecules, the gradients at In, Ga and Zn were on average 10 to 12% too small with the usual potentials, and 2 to 4% with semicore ones, which free the next s and p shells. With either they were about 4% too small at O, and 3% too large at H. In four cells of amorphous InGaZnO₄, semicore potentials raised In's by 10%, Ga's by 9% and Zn's by 4%. No value here is corrected for that. In five defects' cells with the usual potentials, a cutoff of 600 eV or four k-points moved an element's in r²SCAN by under 1% on average. No larger cell was tried, and no second code has repeated a film.", "lab_check": "Against seven measured couplings of Zn, Ga and O in crystalline oxides and hydroxides, r²SCAN's median miss was 20%, which misses our bar of 15%, LAK's 20% and HSE06's 18%. r²SCAN's were 20 to 26% too small at three Ga, 43% at the one Zn, and up to 17% too large at three O. With semicore potentials, which we tried afterwards, its median miss was 18%. We found none at In or H, or in a film.", "series": "Quadrupole couplings: single H atoms in oxygen vacancies in amorphous In₂O₃", "cell": {"name": "cell 1, site 115", "atoms_with_no_defect": "In72 O108", "side_Å": 13.46, "film's_density_g/cm³": 6.77}, "charge": "−1", "hydrogen_is": "H on metal", "metals_about_the_vacant_site_in_the_perfect_film": "In3", "atoms_within_4_Å_of_the_defect_or_described_below,_by_their_numbers_in_this_cell,_xyz_in_Å": "the vacant site: 1.75 0.41 0.46; H 179: 0.00 0.00 0.00; In 50: 1.14 -0.68 1.60; In 37: 0.71 1.05 -1.37; In 6: 2.75 1.67 1.46; In 4: -1.90 1.18 0.82; O 157: 2.18 2.70 -0.31; O 108: -0.56 0.43 2.37; O 129: 1.80 -0.75 -1.91; O 126: -0.78 2.44 -0.70; O 106: -0.84 0.05 -2.60; O 91: 0.67 -2.63 0.88; O 117: -2.99 -0.20 -0.32; O 97: 4.19 -1.55 0.50; In 3: 3.77 -1.23 -1.49; In 16: -2.38 -1.25 -2.06; O 138: 4.97 1.36 1.10; O 78: 1.49 3.44 2.24; In 2: 0.22 -3.50 -0.86; O 120: 4.57 0.76 -1.92; O 166: -1.32 3.00 1.78; O 173: 3.87 -0.69 3.40; O 146: 0.74 -1.82 3.41; O 140: 1.45 1.88 -3.09; O 174: -1.96 -2.18 2.53; In 67: 0.31 4.02 0.52; O 76: -1.81 -3.16 -1.41; In 38: -0.07 2.26 3.38; In 39: 0.62 -1.20 -3.74", "about_this_form": ["This form is a minimum in r²SCAN, but not in HSE06. Relaxing it in HSE06 in our DFT code led to another structure, with a move of 0.6 Å and a formation energy about 0.1 eV lower. All values here, HSE06's included, are at r²SCAN's structure.", "In r²SCAN this form's highest filled level lies over the conduction edge or within 0.3 eV of it, so in a larger cell the band may take its electrons.", "Its H is bonded as at charge +1, and metals nearby trap the two further electrons. Except in Ga-rich films with no In, such forms nearly always lie over their site's form at +1 in HSE06, even with the Fermi level at the conduction edge."], "nuclei": [{"nucleus": "²H of atom 179", "is": "an H on metal", "neighbours_(and_how_many_O_each_metal_has)": "In at 1.87 Å (5 O), In at 2.08 Å (3 O), In at 2.38 Å (5 O); nearest O at 2.48 and 2.66 Å", "C_Q_MHz": {"r²SCAN": 0.039, "LAK": 0.041, "HSE06": 0.04}, "η": {"r²SCAN": 0.47, "LAK": 0.47, "HSE06": 0.49}}, {"nucleus": "¹⁷O of atom 174", "is": "the most changed O within 4 Å", "neighbours_(and_how_many_O_each_metal_has)": "In at 2.09 Å (6 O), In at 2.09 Å (6 O), In at 2.11 Å (5 O)", "from_the_defect_Å": 3.87, "in_the_perfect_film": "In at 2.15 Å (6 O), In at 2.17 Å (6 O), In at 2.18 Å (5 O), In at 2.19 Å (5 O)", "moved_from_there_Å": 0.26, "in_the_perfect_film_in_r²SCAN": {"C_Q_MHz": 2.32, "η": 0.43}, "C_Q_MHz": {"r²SCAN": -1.58, "LAK": -1.44, "HSE06": -1.66}, "η": {"r²SCAN": 0.98, "LAK": 0.94, "HSE06": 0.95}}, {"nucleus": "¹¹⁵In of atom 37", "is": "the nearest metal to an H on metal", "neighbours": "O at 2.04, 2.14, 2.18, 2.21 and 2.45 Å; H at 1.87 Å; nearest metal In at 3.27 Å", "from_the_defect_Å": 1.87, "in_the_perfect_film": "O at 2.04, 2.10, 2.13, 2.17 and 2.22 Å; nearest metal In at 3.30 Å", "moved_from_there_Å": 0.15, "in_the_perfect_film_in_r²SCAN": {"C_Q_MHz": 178, "η": 0.51}, "C_Q_MHz": {"r²SCAN": 300, "LAK": 299, "HSE06": 314}, "η": {"r²SCAN": 0.74, "LAK": 0.75, "HSE06": 0.73}}, {"nucleus": "¹¹⁵In of atom 6", "is": "a metal with a share of the trapped electrons", "neighbours": "O at 2.13, 2.23, 2.27 and 2.31 Å; nearest metal In at 2.85 Å", "from_the_defect_Å": 1.89, "in_the_perfect_film": "O at 2.05, 2.09, 2.16, 2.21 and 2.21 Å; nearest metal In at 3.22 Å", "moved_from_there_Å": 0.32, "s_electrons_gained_in_r²SCAN": 0.12, "in_the_perfect_film_in_r²SCAN": {"C_Q_MHz": 157, "η": 0.99}, "C_Q_MHz": {"r²SCAN": 208, "LAK": 215, "HSE06": 220}, "η": {"r²SCAN": 0.61, "LAK": 0.71, "HSE06": 0.65}}, {"nucleus": "¹¹⁵In of atom 50", "is": "a metal with a share of the trapped electrons", "neighbours": "O at 2.14, 2.17 and 2.18 Å; H at 2.08 Å; nearest metal In at 2.85 Å", "from_the_defect_Å": 1.69, "in_the_perfect_film": "O at 2.04, 2.08, 2.14, 2.15 and 2.20 Å; nearest metal In at 3.17 Å", "moved_from_there_Å": 0.35, "s_electrons_gained_in_r²SCAN": 0.11, "in_the_perfect_film_in_r²SCAN": {"C_Q_MHz": -229, "η": 0.66}, "C_Q_MHz": {"r²SCAN": -246, "LAK": -260, "HSE06": -264}, "η": {"r²SCAN": 0.17, "LAK": 0.17, "HSE06": 0.17}}], "other_atoms_within_4_Å": {"columns": "the atom (and its neighbours), its distance from the defect in Å, C_Q in MHz in the perfect film in r²SCAN, the same here in r²SCAN, LAK and HSE06, and η here in r²SCAN", "rows": ["In 4 (5 O and 1 H, was 5 O) 2.38 381 265 261 279 0.85", "O 157 (In4, was In3) 2.45 2.26 2.87 2.73 2.95 0.51", "O 108 (In4) 2.48 1.02 0.81 0.79 0.94 0.05", "O 129 (In3) 2.64 -2.99 4.34 3.96 4.64 0.76", "O 126 (In4) 2.66 -2.07 1.76 1.71 1.78 0.66", "O 106 (In4) 2.73 2.43 2.33 2.25 2.40 0.51", "O 91 (In3) 2.86 5.29 5.66 5.22 5.95 0.56", "O 117 (In3) 3.01 4.35 4.73 4.21 5.09 0.48", "O 97 (In3) 3.13 5.22 4.85 4.43 5.19 0.33", "In 3 (5 O, was 4 O) 3.25 186 -165 -163 -175 0.66", "In 16 (5 O) 3.39 102 -77 -78 -81 0.93", "O 138 (In4) 3.42 -1.04 -1.26 -1.17 -1.30 0.47", "O 78 (In4) 3.52 -1.75 2.77 2.63 2.85 0.90", "In 2 (4 O, was 5 O) 3.61 -390 -324 -321 -346 0.36", "O 120 (In4) 3.71 -2.98 2.59 2.40 2.71 0.28", "O 166 (In4) 3.73 1.58 -1.33 -1.14 -1.48 0.68", "O 173 (In3) 3.79 3.47 5.23 4.86 5.61 0.35", "O 146 (In4) 3.84 -1.59 -1.95 -1.85 -2.10 0.74", "O 140 (In3) 3.85 4.77 4.67 4.24 5.01 0.20", "In 67 (7 O) 3.89 -144 142 141 148 0.96", "O 76 (In4) 3.90 2.34 2.74 2.46 2.97 0.28", "In 38 (6 O) 3.91 246 262 261 275 0.45", "In 39 (6 O) 3.97 180 186 185 196 0.77"]}, "run_times": ["r²SCAN ground state, with core levels and field gradients, in VASP, 2 runs (180 atoms): 620 to 623 s each on 16 vCPUs (Intel Xeon).", "LAK ground state, with core levels and field gradients, in VASP (180 atoms): 760 s on 16 vCPUs (Intel Xeon).", "HSE06 ground state, with core levels and field gradients, in VASP (180 atoms): 2,609 s on 16 vCPUs (Intel Xeon)."]}